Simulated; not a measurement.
{"fragment": "SiHI2", "formula": "SiHI2", "covered_by": "PF3*, 2 in the cell, or 1.7 a nm²", "face": "NiSi₂(111)", "about": "Part of a network of reactions for the thermal atomic layer deposition of NiSi2 on itself. The slab was cut from the crystal at rev-vdW-DF2's lattice (a = 5.437 Å), and is 10.9 Å thick, with its lowest 50% of atoms held and Si outermost. In rev-vdW-DF2 it had the lowest surface energy of 18 endings of 9 low-index faces that aren't polar, each in its smallest cell, at chemical potentials midway between those of the film's equilibria with its two neighbouring solids. In rev-vdW-DF2's tests of this slab with Cl, CO and an adatom, a finer k-mesh than the energies' moved an energy of adsorption by up to 0.02 eV (2.5%), a wider cell (where the site was the same) by 0.009 eV (1.1%), and more held layers by 0.01 eV (1.2%), where the percentages are of those energies' mean size.", "method": "Plane-wave PAW DFT in our DFT code. rev-vdW-DF2 made the structures and vibrations, from starts that learned potentials proposed, and r²SCAN+rVV10, optB88-vdW and RPBE are single points on those structures. optB88-vdW is close kin to rev-vdW-DF2, so their agreement shows little. RPBE has no dispersion, so it binds large fragments too weakly, to the slab and to each other. A star marks what is adsorbed. Energies are electronic, with no zero-point energy unless they say so. PET-MAD ran with D3 dispersion. The slab is Ni36Si72, with its lowest 54 atoms held, in a cell of 1.15 nm² by 27.5 Å, with a dipole correction. Its k-mesh is 2×2 shifted for structures and 3×3 shifted for energies, which are extrapolated from a Gaussian smearing of 0.2 eV. Each energy had a search for lower electronic states. rev-vdW-DF2's also tested for a magnet, and the other methods have spin only where it found one. In a bond or a structure the slab's atoms are marked (s) and the layer's (l), and z is from the slab's highest atom under the layer alone. Atoms count as bonded within 1.22 times the sum of their covalent radii plus 0.1 Å, and hollows of different stacking aren't told apart. Wavenumbers are with the slab held still, so by the reduced mass the stretch of a bond to one of its atoms is too low, by up to about half where that atom is much the lighter. The layer is held still too, so the stretch of a heavy atom's bond to one of its light atoms can be several times too low. The layer's copies are spectators, and whatever the equation names is added to them. Every structure has that same count, which stay whole on the slab but are arranged anew, and its energy is taken against the layer alone, as its own search arranged it, which needn't be the lowest way. What is added can squeeze the spectators into the rest of a small cell, which can cost more than on a wide face at this coverage. Only a metal atom that is added, bare or in a complex, may bond to spectators, and not if one of its ligands is their like. Any other bond to one counts as another species, and so as another step. Whether such a layer would form, or last at a process's temperature, isn't tested here.", "the_layer_alone_in_rev-vdW-DF2": {"copies_by_their_bonds": {"P to 1 Si": 2}}, "known_errors": ["Against 9 binding energies of H, O and small molecules on Ru, Rh and Ir, derived from measurements, the mean absolute error was 0.33 eV (29% of the mean size) in rev-vdW-DF2, 0.49 (43%) in r²SCAN+rVV10, 0.33 (29%) in optB88-vdW and 0.29 (25%) in RPBE. In rev-vdW-DF2, all of them were too strong. RPBE's error is mostly that of NH₃ and two alkanes, which it binds too weakly or not at all. In rev-vdW-DF2, 7 differences between them of over 0.2 eV (0.61 on average) were 25% off, and 100% had the right sign. So rev-vdW-DF2 missed our pass mark (0.2 eV and 25%, with differences under 50% off and 85% right in sign). Trends between faces are barely tested. No measured case had a halogen, a precursor or a large ligand, or was on Mo or a compound.", "That check is of clean faces. Among spectators only two values were checked, water's binding among O on Ru and CO's barrier to burning among O on Rh (with 0.44 of a layer, against the measured 0.5), and the mean absolute error was 0.18 eV (20% of the mean size) in rev-vdW-DF2, 0.33 (37%) in r²SCAN+rVV10, 0.18 (21%) in optB88-vdW and 0.27 (30%) in RPBE. These are too few for a pass.", "A lower arrangement may exist. A fragment that is no step's reactant has seldom had such a start.", "Of 161 random states and tops on covered faces, a search twice as long from another seed found one lower by over 0.1 eV for 29 (18%), by 1.12 eV at most, and only a higher one for 25. It found one for 1 of the 2 that had none.", "In 14 random cases with no spin in the narrower cells, VASP's r²SCAN+rVV10 gave the saddles' heights over their two ends within 0.008 eV of this program's on average (1.0% of their mean size), and 0.04 eV at worst."], "search": "The learned potential PET-MAD relaxed 65 starts, and then 32 changes to the lowest. Some were set aside, as it broke up (4 starts). Another learned potential relaxed the lowest again. DFT relaxed 4 of the proposed structures.", "reaction": "2 HI(g) + SiH4(g) → SiHI2* + 2.5 H2(g)", "its_energy_eV": {"covered": {"rev-vdW-DF2": -2.65, "r²SCAN+rVV10": -2.75, "optB88-vdW": -2.81, "RPBE": -1.64, "range": "1.17 eV, 48% of their mean size (0.16 eV without RPBE)", "signs": "agree"}, "clean": {"rev-vdW-DF2": -2.48, "r²SCAN+rVV10": -2.6, "optB88-vdW": -2.58, "RPBE": -1.54}}, "rise_from_the_clean_face_eV": {"rev-vdW-DF2": -0.17, "r²SCAN+rVV10": -0.15, "optB88-vdW": -0.23, "RPBE": -0.1, "range": "0.13 eV, 80% of their mean size (0.08 eV without RPBE)", "signs": "agree"}, "in_rev-vdW-DF2": {"bonded": "Si to 1 Si", "bonded_on_the_clean_face": "Si to 1 Si", "bonds_to_the_slab_Å": {"Si2–Si(s)": [2.34]}, "own_bonds_Å": {"I1–Si2": 2.49, "Si2–H3": 1.5, "Si2–I4": 2.49}, "bader_charge_e": -0.18, "bader_charges_e": {"I1": -0.47, "Si2": 1.37, "H3": -0.61, "I4": -0.47}, "work_function_eV": {"the_layer_alone": 4.33, "with_it": 4.59}, "wavenumbers_cm-1": "11 17 24 50 54 90 238 339 343 632 647 2104", "to_the_nearest_spectators_Å": ["I4–F(l) 3.91", "I1–F(l) 4.33"], "structure_Å": "I1 0.00 0.00 3.28; Si2 -1.94 1.21 2.28; H3 -3.17 0.49 2.74; I4 -2.03 3.49 3.28; Si(s) -1.77 1.30 -0.06; F(l) -2.96 7.27 3.01; F(l) -1.77 -3.94 3.00"}, "doubts": ["Some of these results are doubtful; see the notes after them."], "notes_on_the_results": {"doubts": ["In rev-vdW-DF2 2 of 4 starts of SiHI2* didn't stay as they were. The lowest of those bonded to a spectator, or changed or pushed off one, 0.31 eV below the given state, which may be short-lived."]}, "run_times": ["a search for a fragment's layers with the learned potential PET-MAD (144 atoms): 3,262 s on 16 vCPUs (AMD EPYC).", "anneals by molecular dynamics, and relaxations with a learned potential, and not DFT (116 atoms): 118 s on one shared H100.", "relaxations with a learned potential, and not DFT, 2 runs (116 to 120 atoms): 2 to 4 s each on one shared H100.", "rev-vdW-DF2 relaxation of a slab in our DFT code, 8 runs (116 to 120 atoms): 96 to 792 s each on 16 vCPUs (AMD EPYC, Intel Xeon).", "rev-vdW-DF2 single point on a slab in our DFT code, with a search for lower electronic states, 3 runs (116 to 120 atoms): 38 to 408 s each on 16 vCPUs (AMD EPYC).", "a search for a fragment's poses with the learned potential PET-MAD (112 atoms): 665 s on 16 vCPUs (Intel Xeon).", "a search for a fragment's poses among spectators with the learned potential PET-MAD (120 atoms): 437 s on 16 vCPUs (Intel Xeon).", "r²SCAN+rVV10 single point on a slab in our DFT code, with a search for lower electronic states, 2 runs (116 to 120 atoms): 170 to 237 s each on 16 vCPUs (AMD EPYC).", "optB88-vdW single point on a slab in our DFT code, with a search for lower electronic states, 2 runs (116 to 120 atoms): 58 to 80 s each on 16 vCPUs (AMD EPYC).", "RPBE single point on a slab in our DFT code, with a search for lower electronic states, 2 runs (116 to 120 atoms): 62 to 99 s each on 16 vCPUs (AMD EPYC, Intel Xeon).", "rev-vdW-DF2 force constants of an adsorbate by finite differences in our DFT code (120 atoms): 1,000 s on 16 vCPUs (Intel Xeon)."]}